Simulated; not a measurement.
{"formula": "La2TiVO6", "space_group": "P2_1/c", "property": "infrared spectrum", "method": {"name": "r²SCAN+U (U = 1.4 eV on Ti and 1 eV on V), from the harmonic vibrations at Γ and the Born charges, with those charges from Berry phases, and with the electronic permittivity in HSE06", "program": "dft", "known_error": "In our tests of r²SCAN on 200 measured infrared and Raman lines of 41 crystals, half of the frequencies were within 1.6% and nine in ten within 7%, soft ones worst, but no intensity was compared with a measurement; none of those tests was on a magnet."}, "notes": ["In our tests HSE06's electronic permittivity was 5% below the measured one in MnO, and 7 to 25% below PBEsol+U's in four oxides.", "By symmetry, the optical modes are 12Ag + 12Bg, seen in Raman spectra alone; and 17Au + 16Bu, seen in infrared spectra alone.", "Only a few kinds of bond are examined in naming a mode's motion, so it may also stretch others.", "The lines are at their harmonic, transverse frequencies. Stability away from Γ wasn't calculated. Intensities are areas, averaged over directions and for a mole of the formula as it's written. A relative one has the largest as 100, and is null where symmetry forbids the line. Brackets give the direction of the field that is absorbed. Only the main shares of the kinetic energy are given.", "The remaining notes are on the crystal's structure and ground state.", "In our tests on oxides, the gap in r²SCAN with a U missed measured ones by 0.5 eV on average, and was about as often too wide as too narrow.", "r²SCAN+U can choose the wrong magnetic order, or give one to a crystal that really has none."], "caution": "Some of these results are doubtful; see the notes after them.", "structure": {"cell": {"a": 5.577, "b": 5.636, "c": 9.668, "beta": 125.15}, "sites": [["La", "4e", 0.2431, 0.0389, 0.7506], ["Ti", "2a", 0, 0, 0], ["V", "2d", 0.5, 0, 0.5], ["O", "4e", 0.1579, 0.2184, 0.4562], ["O", "4e", 0.2396, 0.7032, 0.4586], ["O", "4e", 0.3223, 0.0203, 0.2419]], "relaxed_in": "r²SCAN+U (U = 1.4 eV on Ti and 1 eV on V)", "starting_structure": "a calculated one from the Alexandria database"}, "values": {"infrared_active_lines": 33, "strongest_line_cm-1": 366, "its_intensity_km_per_mol": 1545, "total_intensity_km_per_mol": 11841, "highest_polar_longitudinal_frequency_cm-1": 662, "lines": [{"frequency_cm-1": 83, "symmetry": "Au (∥ b)", "relative_intensity": 0, "raman_active": false, "kinetic_energy": "La 93%"}, {"frequency_cm-1": 92, "symmetry": "Ag", "relative_intensity": null, "raman_active": true, "kinetic_energy": "La 93%"}, {"frequency_cm-1": 101, "symmetry": "Bg", "relative_intensity": null, "raman_active": true, "kinetic_energy": "La 96%"}, {"frequency_cm-1": 107, "symmetry": "Bu (⊥ b)", "relative_intensity": 2, "raman_active": false, "kinetic_energy": "La 88%"}, {"frequency_cm-1": 108, "symmetry": "Au (∥ b)", "relative_intensity": 0, "raman_active": false, "kinetic_energy": "La 84%"}, {"frequency_cm-1": 124, "symmetry": "Ag", "relative_intensity": null, "raman_active": true, "kinetic_energy": "La 67%, O 33%"}, {"frequency_cm-1": 132, "symmetry": "Ag", "relative_intensity": null, "raman_active": true, "kinetic_energy": "La 97%"}, {"frequency_cm-1": 141, "symmetry": "Bg", "relative_intensity": null, "raman_active": true, "kinetic_energy": "La 98%"}, {"frequency_cm-1": 153, "symmetry": "Bu (⊥ b)", "relative_intensity": 50, "raman_active": false, "kinetic_energy": "O 42%, La 35%"}, {"frequency_cm-1": 155, "symmetry": "Bg", "relative_intensity": null, "raman_active": true, "kinetic_energy": "O 59%, La 41%"}, {"frequency_cm-1": 160, "symmetry": "Au (∥ b)", "relative_intensity": 54, "raman_active": false, "kinetic_energy": "La 40%, O 34%, V 16%"}, {"frequency_cm-1": 161, "symmetry": "Bu (⊥ b)", "relative_intensity": 52, "raman_active": false, "kinetic_energy": "La 36%, O 36%, V 17%"}, {"frequency_cm-1": 166, "symmetry": "Bg", "relative_intensity": null, "raman_active": true, "kinetic_energy": "O 53%, La 47%"}, {"frequency_cm-1": 173, "symmetry": "Au (∥ b)", "relative_intensity": 0, "raman_active": false, "kinetic_energy": "O 44%, V 34%, Ti 16%"}, {"frequency_cm-1": 179, "symmetry": "Bu (⊥ b)", "relative_intensity": 2, "raman_active": false, "kinetic_energy": "V 37%, O 34%, Ti 22%"}, {"frequency_cm-1": 187, "symmetry": "Ag", "relative_intensity": null, "raman_active": true, "kinetic_energy": "O 62%, La 38%"}, {"frequency_cm-1": 190, "symmetry": "Bg", "relative_intensity": null, "raman_active": true, "kinetic_energy": "O 97%"}, {"frequency_cm-1": 218, "symmetry": "Au (∥ b)", "relative_intensity": 1, "raman_active": false, "kinetic_energy": "Ti 43%, O 39%, V 19%"}, {"frequency_cm-1": 245, "symmetry": "Ag", "relative_intensity": null, "raman_active": true, "kinetic_energy": "O 98%"}, {"frequency_cm-1": 250, "symmetry": "Au (∥ b)", "relative_intensity": 2, "raman_active": false, "kinetic_energy": "V 57%, O 41%"}, {"frequency_cm-1": 252, "symmetry": "Bu (⊥ b)", "relative_intensity": 8, "raman_active": false, "kinetic_energy": "O 67%, V 18%"}, {"frequency_cm-1": 268, "symmetry": "Au (∥ b)", "relative_intensity": 14, "raman_active": false, "kinetic_energy": "O 79%"}, {"frequency_cm-1": 292, "symmetry": "Bu (⊥ b)", "relative_intensity": 15, "raman_active": false, "kinetic_energy": "O 75%, V 21%"}, {"frequency_cm-1": 293, "symmetry": "Ag", "relative_intensity": null, "raman_active": true, "kinetic_energy": "O 98%"}, {"frequency_cm-1": 295, "symmetry": "Au (∥ b)", "relative_intensity": 5, "raman_active": false, "kinetic_energy": "O 69%, Ti 25%"}, {"frequency_cm-1": 310, "symmetry": "Au (∥ b)", "relative_intensity": 0, "raman_active": false, "kinetic_energy": "O 54%, V 30%"}, {"frequency_cm-1": 313, "symmetry": "Bu (⊥ b)", "relative_intensity": 1, "raman_active": false, "kinetic_energy": "V 49%, O 40%"}, {"frequency_cm-1": 313, "symmetry": "Bg", "relative_intensity": null, "raman_active": true, "kinetic_energy": "O 90%"}, {"frequency_cm-1": 316, "symmetry": "Au (∥ b)", "relative_intensity": 20, "raman_active": false, "kinetic_energy": "V 65%, O 28%"}, {"frequency_cm-1": 322, "symmetry": "Bu (⊥ b)", "relative_intensity": 33, "raman_active": false, "kinetic_energy": "V 49%, Ti 26%, O 25%"}, {"frequency_cm-1": 335, "symmetry": "Au (∥ b)", "relative_intensity": 22, "raman_active": false, "kinetic_energy": "O 51%, Ti 31%, V 16%"}, {"frequency_cm-1": 338, "symmetry": "Ag", "relative_intensity": null, "raman_active": true, "kinetic_energy": "O 99%"}, {"frequency_cm-1": 341, "symmetry": "Bu (⊥ b)", "relative_intensity": 28, "raman_active": false, "kinetic_energy": "O 55%, V 30%"}, {"frequency_cm-1": 352, "symmetry": "Bu (⊥ b)", "relative_intensity": 36, "raman_active": false, "kinetic_energy": "O 41%, Ti 36%, V 18%"}, {"frequency_cm-1": 361, "symmetry": "Bg", "relative_intensity": null, "raman_active": true, "kinetic_energy": "O 98%"}, {"frequency_cm-1": 366, "symmetry": "Bu (⊥ b)", "relative_intensity": 100, "raman_active": false, "kinetic_energy": "O 47%, Ti 46%"}, {"frequency_cm-1": 368, "symmetry": "Au (∥ b)", "relative_intensity": 35, "raman_active": false, "kinetic_energy": "Ti 54%, O 42%"}, {"frequency_cm-1": 369, "symmetry": "Bu (⊥ b)", "relative_intensity": 82, "raman_active": false, "kinetic_energy": "Ti 49%, O 47%"}, {"frequency_cm-1": 410, "symmetry": "Bg", "relative_intensity": null, "raman_active": true, "kinetic_energy": "O 99%"}, {"frequency_cm-1": 411, "symmetry": "Au (∥ b)", "relative_intensity": 33, "raman_active": false, "kinetic_energy": "O 50%, Ti 38%"}, {"frequency_cm-1": 412, "symmetry": "Ag", "relative_intensity": null, "raman_active": true, "kinetic_energy": "O 100%"}, {"frequency_cm-1": 419, "symmetry": "Ag", "relative_intensity": null, "raman_active": true, "kinetic_energy": "O 100%"}, {"frequency_cm-1": 436, "symmetry": "Bu (⊥ b)", "relative_intensity": 1, "raman_active": false, "kinetic_energy": "O 71%, Ti 24%"}, {"frequency_cm-1": 481, "symmetry": "Bg", "relative_intensity": null, "raman_active": true, "kinetic_energy": "O 100%"}, {"frequency_cm-1": 499, "symmetry": "Au (∥ b)", "relative_intensity": 10, "raman_active": false, "kinetic_energy": "O 76%"}, {"frequency_cm-1": 505, "symmetry": "Bu (⊥ b)", "relative_intensity": 2, "raman_active": false, "kinetic_energy": "O 92%", "motion": "stretches V–O and Ti–O"}, {"frequency_cm-1": 511, "symmetry": "Au (∥ b)", "relative_intensity": 48, "raman_active": false, "kinetic_energy": "O 93%", "motion": "stretches V–O and Ti–O"}, {"frequency_cm-1": 517, "symmetry": "Au (∥ b)", "relative_intensity": 0, "raman_active": false, "kinetic_energy": "O 82%, Ti 16%", "motion": "stretches Ti–O and V–O"}, {"frequency_cm-1": 524, "symmetry": "Ag", "relative_intensity": null, "raman_active": true, "kinetic_energy": "O 100%", "motion": "stretches V–O and Ti–O"}, {"frequency_cm-1": 525, "symmetry": "Bg", "relative_intensity": null, "raman_active": true, "kinetic_energy": "O 100%", "motion": "stretches V–O and Ti–O"}, {"frequency_cm-1": 526, "symmetry": "Au (∥ b)", "relative_intensity": 5, "raman_active": false, "kinetic_energy": "O 91%", "motion": "stretches Ti–O and V–O"}, {"frequency_cm-1": 527, "symmetry": "Bu (⊥ b)", "relative_intensity": 62, "raman_active": false, "kinetic_energy": "O 92%", "motion": "stretches V–O and Ti–O"}, {"frequency_cm-1": 535, "symmetry": "Ag", "relative_intensity": null, "raman_active": true, "kinetic_energy": "O 100%", "motion": "stretches V–O and Ti–O"}, {"frequency_cm-1": 536, "symmetry": "Bu (⊥ b)", "relative_intensity": 42, "raman_active": false, "kinetic_energy": "O 94%", "motion": "stretches V–O and Ti–O"}, {"frequency_cm-1": 592, "symmetry": "Bg", "relative_intensity": null, "raman_active": true, "kinetic_energy": "O 99%", "motion": "stretches V–O and Ti–O"}, {"frequency_cm-1": 650, "symmetry": "Ag", "relative_intensity": null, "raman_active": true, "kinetic_energy": "O 100%", "motion": "stretches Ti–O and V–O"}, {"frequency_cm-1": 652, "symmetry": "Bg", "relative_intensity": null, "raman_active": true, "kinetic_energy": "O 100%", "motion": "stretches Ti–O and V–O"}]}, "ground_state": {"method": "r²SCAN+U", "program": "dft", "energy_above_hull_meV_per_atom": 0, "magnetic_order": "antiferromagnetic"}, "notes_on_the_results": {"notes": ["The second strongest line, at 369 cm⁻¹, is 82% as strong as the strongest, so a small error could make them change places.", "The Born charges, as means over directions and each element's atoms, are 4.40 for La, 6.22 for Ti, 1.04 for V and −2.68 for O. A line's dipole needn't follow from the mean Born charges, since their principal values run from −3.88 to −1.86 for O.", "The remaining notes are on the crystal's structure and ground state.", "The lowest calculated mixture of competing phases rests on the fitted energy of V, with which that metal's compounds are usually off by 0.1 eV for each of its atoms, and seldom by over 0.3. Alloys and other metal-rich compounds of V are left out in r²SCAN+U, and one of them might lower the mixture."]}, "run_times": {"this_property": ["r²SCAN+U finite-difference Γ-point phonons with their ground state (20 atoms, 96 k-points, spin-polarised): 20 min on 16 vCPUs (AMD EPYC).", "r²SCAN+U single point with Berry-phase polarisation, 31 runs (20 atoms, 245 k-points, spin-polarised): 47 s to 4.1 min each on 16 vCPUs, summing to 52 min.", "HSE06 single point (20 atoms, 36 k-points, spin-polarised): 51 s on 16 vCPUs (AMD EPYC).", "HSE06 DFPT permittivity and Born charges with their ground state (20 atoms, 36 k-points, further k-points of its own for the field's response, spin-polarised): 9.2 min on 32 vCPUs (AMD EPYC).", "Together these used 24 vCPU-hours."]}}